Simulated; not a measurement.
{"formula": "Ba5Ru3O12", "space_group": "Pnma", "property": "band gap", "method": {"name": "HSE06, without phonons or spin–orbit coupling", "program": "dft", "known_error": "In our one test on a magnet of a 4d or 5d metal HSE06's gap was about 2 eV wider than the measured one, and in 44 magnetic insulators of 3d metals it missed by 0.7 eV on average."}, "notes": ["Coordinates of k are in the reciprocal axes of the conventional cell.", "The remaining notes are on the crystal's structure and ground state.", "r²SCAN can choose the wrong magnetic order, or give one to a crystal that really has none."], "caution": "Some of these results are doubtful; see the notes after them.", "values": {"band_gap_eV": 1.83, "gap_type": "direct", "valence_top_at": "Γ", "conduction_bottom_at": "Γ", "least_direct_gap_eV": 1.83}, "structure": {"cell": {"a": 10.93, "b": 5.883, "c": 19.743}, "sites": [["Ba", "4c", 0.0255, 0.25, 0.0734], ["Ba", "4c", 0.0447, 0.25, 0.6763], ["Ba", "4c", 0.1841, 0.25, 0.8694], ["Ba", "4c", 0.1986, 0.25, 0.2453], ["Ba", "4c", 0.3873, 0.25, 0.0301], ["Ru", "4c", 0.1938, 0.25, 0.4301], ["Ru", "4c", 0.2838, 0.25, 0.5573], ["Ru", "4c", 0.3784, 0.25, 0.6727], ["O", "4c", 0.1086, 0.25, 0.5231], ["O", "4c", 0.2815, 0.25, 0.7522], ["O", "4c", 0.3089, 0.25, 0.3597], ["O", "4c", 0.4637, 0.25, 0.5802], ["O", "8d", 0.0177, 0.5205, 0.205], ["O", "8d", 0.0965, 0.0164, 0.3954], ["O", "8d", 0.1924, 0.5258, 0.9836], ["O", "8d", 0.2429, 0.5158, 0.1295]], "relaxed_in": "r²SCAN", "starting_structure": "a guess, made by putting other elements into another crystal's structure, and relaxing or resizing it with learned potentials"}, "ground_state": {"method": "r²SCAN", "program": "dft", "energy_above_hull_meV_per_atom": 0, "band_gap_eV": 0.48, "magnetic_order": "antiferromagnetic"}, "notes_on_the_results": {"notes": ["The valence bands are as high at the zone-boundary point k = (0.5, 0, 0.5), to within 0.01 eV.", "HSE06 can hold up moments and open a false gap in a compound of a 4d or 5d metal that is really a metal, as many ruthenates and molybdates are.", "The remaining notes are on the crystal's structure and ground state.", "The ground state leaves out spin–orbit coupling, which is strong on Ru, and can change or remove the moments, and with them the order and any gap."]}, "run_times": {"this_property": ["HSE06 single point with band energies (80 atoms, 4 k-points, bands at 2 k-points, spin-polarised): 2.5 min on 32 vCPUs (AMD EPYC)."]}}